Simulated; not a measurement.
{"material": "CuPd(110) on Mo₂C(111) (ζ-Fe₂N structure)", "family": "metal films on conducting carbides and nitrides", "design": {"metal": "CuPd(110)", "substrate": "Mo2C(111)"}, "interface": "CuPd(110) on Mo₂C(111) (ζ-Fe₂N structure)", "metal_structure": "caesium chloride", "model": "A clean film on a clean face, at 0 K. It is strained to a common cell with at least six of its atoms to a layer, and never to a smaller one or a multiple of that, even where the two lattices match, so it usually meets the face at many different sites. The work of adhesion is the work to part them, or twice the metal's surface energy if that is less. The contact angle follows from it by the Young–Dupré equation.", "method": "r²SCAN+rVV10 with PAW at 450 eV, in the DFT code. The learned potential PET-MAD searched for the face's reconstruction and the film's placing, and DFT relaxed the lowest that it found, with the ceramic's lower half held and the film's outer layers rigid. There is no dipole correction. Each material's crystal and surface energy, and an insulator's band edges, were calculated once beforehand, and aren't among this design's timed runs.", "check_against_measurements": {"summary": "The work of adhesion was compared with published wetting, mostly read at second hand (Samsonov 1980, Xiao 1996, Nicholas 1998, Frage 2002, and others). Nearly all is of liquid drops, whose works were divided by 0.78, the median ratio of the liquids' measured tensions to the calculated surface energies. Only six pairs on these crystals were scored, too few for a verdict. Changes between Ag, Cu, Co and Ni on TiN were 0.89 J/m² off, against 1.68 for predicting none. The one change of substrate was 2.7 J/m² off, against a single doubtful angle for Co on ZrN, so the least change is supported only for a change of metal. On TiN and TiC, Ag, Cu, Co and Sn came out 0.5 to 1.2 J/m² too high. Pairs that reacted in the laboratory or were disputed were left out, though some are allowed here, such as Co on TiC. The angle was not scored, and the height is unchecked. Those six are all on the rock salt structure. Two that were found later, Cu on Mo₂C and Ag on Ti₂SnC, were missed by 0.1 and 0.2 J/m². The second was calculated to wet fully, so its value is just twice silver's surface energy. The other structures are unchecked, as are films of Sb, Bi and compounds.", "properties": {"work of adhesion": {"bar": "missed, with an error in a change of 1.30 J/m² where at most 0.45 was allowed, on 4 independent changes where 8 were needed", "least_change_taken_as_resolved": "1.5 J/m²"}}}, "warnings": ["The film is perfectly ordered, and none of its elements is let gather at a face. Its contact angle is only formal."], "caution": "Some of these results are doubtful; see the notes after them.", "work_of_adhesion_J_per_m2": 3.35, "work_to_part_J_per_m2": 3.35, "work_to_part_before_sides_relax_J_per_m2": 3.98, "work_to_part_by_PET_MAD_J_per_m2": 2.71, "given_back_as_sides_relax_J_per_m2": {"film": 0.46, "ceramic": 0.16}, "contact_angle_degrees": 44, "metal_surface_energy_J_per_m2": 1.95, "ceramic_surface_energy_mean_of_both_faces_J_per_m2": 3.09, "first_layer_above_highest_ceramic_atom_angstrom": 1.58, "first_layer_to_nearest_ceramic_atom": {"Cu–Mo": {"least_angstrom": 2.37, "mean_angstrom": 2.63, "film_atoms": 12, "film_atoms_near_the_least": 10, "near_means_within_angstrom": 0.35}, "Cu–C": {"least_angstrom": 2.05, "mean_angstrom": 2.98, "film_atoms": 12, "film_atoms_near_the_least": 3, "near_means_within_angstrom": 0.35}, "Pd–Mo": {"least_angstrom": 2.46, "mean_angstrom": 2.63, "film_atoms": 12, "film_atoms_near_the_least": 11, "near_means_within_angstrom": 0.35}, "Pd–C": {"least_angstrom": 2.16, "mean_angstrom": 2.93, "film_atoms": 12, "film_atoms_near_the_least": 4, "near_means_within_angstrom": 0.35}}, "in_the_top_angstrom_of_a_cell_of_the_bare_face": "3 Mo and 2 C", "area_angstrom2": 146.9, "film_principal_strains": [0.0327, -0.0468], "angle_as_laid_between_film_shortest_in_plane_bond_and_face_shortest_repeat_degrees": 0.0, "k_mesh": [2, 2, 1], "crystals": ["Mo₂C is indexed in Pbcn, with a = 4.718 Å, b = 6.040 Å, c = 5.197 Å, as DFT relaxed it. It started from the Materials Project's entry mp-1552, which PET-MAD relaxed first.", "CuPd is indexed in Pm-3m, with a = 2.966 Å, as DFT relaxed it. It started from the Crystallography Open Database's entry 9008813, which PET-MAD relaxed first."], "structure_relaxed_by_PET_MAD": {"cell_angstrom": [[-10.191, 6.978, 0.0], [-10.868, -6.978, 0.0], [0.0, 0.0, 27.494]], "elements": ["Mo", "Mo", "Mo", "Mo", "Mo", "Mo", "Mo", "Mo", "Mo", "C", "C", "C", "C", "C", "C", "Mo", "Mo", "Mo", "Mo", "Mo", "Mo", "C", "C", "C", "C", "C", "C", "Mo", "Mo", "Mo", "Mo", "Mo", "Mo", "Mo", "Mo", "Mo", "Mo", "Mo", "Mo", "Mo", "Mo", "Mo", "Mo", "Mo", "Mo", "C", "C", "C", "C", "C", "C", "Mo", "Mo", "Mo", "Mo", "Mo", "Mo", "C", "C", "C", "C", "C", "C", "Mo", "Mo", "Mo", "Mo", "Mo", "Mo", "Mo", "Mo", "Mo", "Mo", "Mo", "Mo", "Mo", "Mo", "Mo", "Mo", "Mo", "Mo", "C", "C", "C", "C", "C", "C", "Mo", "Mo", "Mo", "Mo", "Mo", "Mo", "C", "C", "C", "C", "C", "C", "Mo", "Mo", "Mo", "Mo", "Mo", "Mo", "Mo", "Mo", "Mo", "Pd", "Pd", "Pd", "Pd", "Pd", "Pd", "Pd", "Pd", "Pd", "Pd", "Pd", "Pd", "Cu", "Cu", "Cu", "Cu", "Cu", "Cu", "Cu", "Cu", "Cu", "Cu", "Cu", "Cu", "Pd", "Pd", "Pd", "Pd", "Pd", "Pd", "Pd", "Pd", "Pd", "Pd", "Pd", "Pd", "Cu", "Cu", "Cu", "Cu", "Cu", "Cu", "Cu", "Cu", "Cu", "Cu", "Cu", "Cu", "Pd", "Pd", "Pd", "Pd", "Pd", "Pd", "Pd", "Pd", "Pd", "Pd", "Pd", "Pd", "Cu", "Cu", "Cu", "Cu", "Cu", "Cu", "Cu", "Cu", "Cu", "Cu", "Cu", "Cu", "Pd", "Pd", "Pd", "Pd", "Pd", "Pd", "Pd", "Pd", "Pd", "Pd", "Pd", "Pd", "Cu", "Cu", "Cu", "Cu", "Cu", "Cu", "Cu", "Cu", "Cu", "Cu", "Cu", "Cu"], "positions_angstrom": [[-11.291, 0.836, 5.5], [-4.272, 0.836, 5.5], [-18.311, 0.836, 5.5], [-8.486, 0.463, 6.064], [-1.466, 0.463, 6.064], [-15.506, 0.463, 6.064], [-6.262, -1.49, 6.278], [-9.433, 5.487, 6.278], [-13.281, -1.49, 6.278], [-9.851, 2.102, 6.064], [-13.7, -4.876, 6.064], [-16.871, 2.102, 6.064], [-11.465, 5.328, 6.086], [-15.313, -1.649, 6.086], [-8.293, -1.649, 6.086], [-3.3, -1.716, 6.608], [-17.339, -1.716, 6.608], [-10.319, -1.716, 6.608], [-11.352, 3.382, 6.91], [-15.2, -3.595, 6.91], [-8.18, -3.595, 6.91], [-13.432, 3.217, 6.891], [-6.412, 3.217, 6.891], [-10.26, -3.76, 6.891], [-4.776, -0.235, 7.039], [-18.816, -0.235, 7.039], [-11.796, -0.235, 7.039], [-8.456, 3.144, 7.264], [-12.304, -3.834, 7.264], [-15.476, 3.144, 7.264], [-13.312, 1.204, 7.472], [-6.292, 1.204, 7.472], [-10.14, -5.774, 7.472], [-10.313, 0.91, 8.03], [-3.293, 0.91, 8.03], [-17.332, 0.91, 8.03], [-11.351, 6.031, 8.271], [-15.2, -0.946, 8.271], [-8.18, -0.946, 8.271], [-5.282, -1.238, 8.809], [-8.453, 5.739, 8.809], [-12.301, -1.238, 8.809], [-13.262, 3.809, 9.06], [-6.242, 3.809, 9.06], [-10.09, -3.168, 9.06], [-13.754, 0.193, 9.286], [-6.734, 0.193, 9.286], [-10.583, -6.784, 9.286], [-5.149, -3.296, 9.286], [-8.32, 3.682, 9.286], [-12.168, -3.296, 9.286], [-10.398, 3.549, 9.51], [-14.247, -3.429, 9.51], [-7.227, -3.429, 9.51], [-8.148, 1.66, 9.88], [-12.014, -5.323, 9.87], [-15.177, 1.656, 9.868], [-10.229, 1.513, 10.068], [-3.235, 1.53, 10.095], [-17.25, 1.517, 10.093], [-11.832, 5.0, 10.047], [-15.683, -1.992, 10.075], [-8.654, -1.998, 10.065], [-12.315, 1.364, 10.272], [-5.314, 1.373, 10.345], [-9.138, -5.606, 10.283], [-3.079, -0.521, 10.551], [-17.118, -0.543, 10.566], [-10.09, -0.547, 10.532], [-10.385, 6.146, 11.065], [-14.252, -0.826, 11.074], [-7.209, -0.834, 11.067], [-5.051, -2.687, 11.318], [-8.219, 4.294, 11.28], [-12.053, -2.684, 11.295], [-12.233, 3.923, 11.824], [-16.113, -3.01, 11.881], [-9.03, -3.045, 11.866], [-10.079, 1.951, 12.108], [-3.064, 1.994, 12.154], [-17.088, 1.978, 12.138], [-3.546, -1.571, 12.27], [-17.583, -1.542, 12.313], [-10.546, -1.564, 12.263], [-12.145, 1.888, 12.352], [-5.116, 1.942, 12.533], [-8.955, -5.071, 12.371], [-14.223, 1.744, 12.508], [-7.206, 1.76, 12.616], [-11.018, -5.21, 12.526], [-5.033, -0.13, 12.823], [-19.099, -0.122, 12.792], [-12.055, -0.136, 12.79], [-10.246, 6.778, 13.247], [-14.062, -0.175, 13.322], [-7.052, -0.24, 13.212], [-8.779, 3.114, 13.107], [-12.517, -3.863, 13.142], [-15.683, 3.108, 13.197], [-2.082, -0.386, 13.181], [-16.095, -0.405, 13.29], [-9.084, -0.402, 13.229], [-10.154, 4.669, 13.448], [-13.86, -2.275, 13.354], [-6.882, -2.337, 13.408], [-3.866, -2.787, 13.831], [-7.372, 4.304, 13.835], [-10.997, -2.735, 13.838], [-25.857, 2.893, 14.49], [-22.339, 5.385, 15.764], [-29.32, 0.661, 15.588], [-24.131, 0.658, 15.341], [-20.566, 2.743, 15.713], [-16.979, 5.356, 15.833], [-22.763, -2.031, 15.521], [-18.783, 0.649, 15.428], [-15.419, 3.015, 15.655], [-17.223, -1.615, 15.824], [-13.668, 0.682, 15.3], [-20.667, -4.032, 15.532], [-26.712, 0.706, 15.589], [-23.248, 2.99, 15.327], [-19.568, 5.272, 15.628], [-25.316, -1.465, 15.803], [-21.463, 0.352, 15.278], [-18.006, 3.036, 15.451], [-22.894, -4.435, 14.272], [-19.87, -1.612, 15.717], [-16.234, 0.692, 15.632], [-28.102, 2.862, 15.813], [-24.95, 5.193, 15.676], [-21.005, 7.497, 15.208], [-27.763, 1.635, 17.855], [-24.05, 4.042, 17.734], [-20.624, 6.403, 17.713], [-26.176, -0.557, 17.87], [-22.508, 1.688, 17.53], [-18.878, 3.991, 17.738], [-24.434, -2.978, 17.692], [-20.981, -0.618, 17.723], [-17.239, 1.726, 17.737], [-19.152, -2.958, 17.768], [-15.629, -0.618, 17.82], [-11.963, 1.753, 17.279], [-25.148, 1.762, 17.546], [-21.482, 4.006, 17.775], [-28.93, -0.61, 17.832], [-23.575, -0.6, 17.658], [-19.851, 1.606, 17.799], [-16.218, 4.027, 17.83], [-21.794, -2.997, 17.727], [-18.368, -0.557, 17.78], [-14.575, 1.675, 17.678], [-26.661, 3.921, 17.72], [-23.273, 6.498, 17.783], [-30.428, 1.695, 17.741], [-25.771, 3.01, 19.897], [-22.149, 5.336, 19.897], [-29.394, 0.684, 19.897], [-24.129, 0.684, 19.897], [-20.507, 3.01, 19.897], [-16.884, 5.336, 19.897], [-22.487, -1.641, 19.897], [-18.864, 0.684, 19.897], [-15.242, 3.01, 19.897], [-17.222, -1.641, 19.897], [-13.6, 0.684, 19.897], [-20.845, -3.967, 19.897], [-26.762, 0.684, 19.897], [-23.139, 3.01, 19.897], [-19.516, 5.336, 19.897], [-25.12, -1.641, 19.897], [-21.497, 0.684, 19.897], [-17.874, 3.01, 19.897], [-23.477, -3.967, 19.897], [-19.855, -1.641, 19.897], [-16.232, 0.684, 19.897], [-28.404, 3.01, 19.897], [-24.781, 5.336, 19.897], [-21.158, 7.662, 19.897], [-27.583, 1.847, 21.994], [-23.96, 4.173, 21.994], [-20.337, 6.499, 21.994], [-25.94, -0.478, 21.994], [-22.318, 1.847, 21.994], [-18.695, 4.173, 21.994], [-24.298, -2.804, 21.994], [-20.676, -0.478, 21.994], [-17.053, 1.847, 21.994], [-19.034, -2.804, 21.994], [-15.411, -0.478, 21.994], [-11.788, 1.847, 21.994], [-24.95, 1.847, 21.994], [-21.328, 4.173, 21.994], [-28.573, -0.478, 21.994], [-23.308, -0.478, 21.994], [-19.686, 1.847, 21.994], [-16.063, 4.173, 21.994], [-21.666, -2.804, 21.994], [-18.043, -0.478, 21.994], [-14.421, 1.847, 21.994], [-26.592, 4.173, 21.994], [-22.97, 6.499, 21.994], [-30.215, 1.847, 21.994]]}, "structure_relaxed_by_DFT": {"cell_angstrom": [[-10.191, 6.978, 0.0], [-10.868, -6.978, 0.0], [0.0, 0.0, 27.494]], "elements": ["Mo", "Mo", "Mo", "Mo", "Mo", "Mo", "Mo", "Mo", "Mo", "C", "C", "C", "C", "C", "C", "Mo", "Mo", "Mo", "Mo", "Mo", "Mo", "C", "C", "C", "C", "C", "C", "Mo", "Mo", "Mo", "Mo", "Mo", "Mo", "Mo", "Mo", "Mo", "Mo", "Mo", "Mo", "Mo", "Mo", "Mo", "Mo", "Mo", "Mo", "C", "C", "C", "C", "C", "C", "Mo", "Mo", "Mo", "Mo", "Mo", "Mo", "C", "C", "C", "C", "C", "C", "Mo", "Mo", "Mo", "Mo", "Mo", "Mo", "Mo", "Mo", "Mo", "Mo", "Mo", "Mo", "Mo", "Mo", "Mo", "Mo", "Mo", "Mo", "C", "C", "C", "C", "C", "C", "Mo", "Mo", "Mo", "Mo", "Mo", "Mo", "C", "C", "C", "C", "C", "C", "Mo", "Mo", "Mo", "Mo", "Mo", "Mo", "Mo", "Mo", "Mo", "Pd", "Pd", "Pd", "Pd", "Pd", "Pd", "Pd", "Pd", "Pd", "Pd", "Pd", "Pd", "Cu", "Cu", "Cu", "Cu", "Cu", "Cu", "Cu", "Cu", "Cu", "Cu", "Cu", "Cu", "Pd", "Pd", "Pd", "Pd", "Pd", "Pd", "Pd", "Pd", "Pd", "Pd", "Pd", "Pd", "Cu", "Cu", "Cu", "Cu", "Cu", "Cu", "Cu", "Cu", "Cu", "Cu", "Cu", "Cu", "Pd", "Pd", "Pd", "Pd", "Pd", "Pd", "Pd", "Pd", "Pd", "Pd", "Pd", "Pd", "Cu", "Cu", "Cu", "Cu", "Cu", "Cu", "Cu", "Cu", "Cu", "Cu", "Cu", "Cu", "Pd", "Pd", "Pd", "Pd", "Pd", "Pd", "Pd", "Pd", "Pd", "Pd", "Pd", "Pd", "Cu", "Cu", "Cu", "Cu", "Cu", "Cu", "Cu", "Cu", "Cu", "Cu", "Cu", "Cu"], "positions_angstrom": [[-11.291, 0.836, 5.5], [-4.272, 0.836, 5.5], [-18.311, 0.836, 5.5], [-8.486, 0.463, 6.064], [-1.466, 0.463, 6.064], [-15.506, 0.463, 6.064], [-6.262, -1.49, 6.278], [-9.433, 5.487, 6.278], [-13.281, -1.49, 6.278], [-9.851, 2.102, 6.064], [-13.7, -4.876, 6.064], [-16.871, 2.102, 6.064], [-11.465, 5.328, 6.086], [-15.313, -1.649, 6.086], [-8.293, -1.649, 6.086], [-3.3, -1.716, 6.608], [-17.339, -1.716, 6.608], [-10.319, -1.716, 6.608], [-11.352, 3.382, 6.91], [-15.2, -3.595, 6.91], [-8.18, -3.595, 6.91], [-13.432, 3.217, 6.891], [-6.412, 3.217, 6.891], [-10.26, -3.76, 6.891], [-4.776, -0.235, 7.039], [-18.816, -0.235, 7.039], [-11.796, -0.235, 7.039], [-8.456, 3.144, 7.264], [-12.304, -3.834, 7.264], [-15.476, 3.144, 7.264], [-13.312, 1.204, 7.472], [-6.292, 1.204, 7.472], [-10.14, -5.774, 7.472], [-10.313, 0.91, 8.03], [-3.293, 0.91, 8.03], [-17.332, 0.91, 8.03], [-11.351, 6.031, 8.271], [-15.2, -0.946, 8.271], [-8.18, -0.946, 8.271], [-5.282, -1.238, 8.809], [-8.453, 5.739, 8.809], [-12.301, -1.238, 8.809], [-13.262, 3.809, 9.06], [-6.242, 3.809, 9.06], [-10.09, -3.168, 9.06], [-13.754, 0.193, 9.286], [-6.734, 0.193, 9.286], [-10.583, -6.784, 9.286], [-5.149, -3.296, 9.286], [-8.32, 3.682, 9.286], [-12.168, -3.296, 9.286], [-10.398, 3.549, 9.51], [-14.247, -3.429, 9.51], [-7.227, -3.429, 9.51], [-8.139, 1.66, 9.879], [-12.001, -5.319, 9.876], [-15.165, 1.659, 9.868], [-10.225, 1.525, 10.08], [-3.228, 1.54, 10.1], [-17.241, 1.523, 10.099], [-11.841, 4.991, 10.052], [-15.686, -2.005, 10.086], [-8.658, -2.008, 10.076], [-12.325, 1.378, 10.288], [-5.326, 1.363, 10.361], [-9.141, -5.596, 10.307], [-3.095, -0.53, 10.532], [-17.14, -0.553, 10.548], [-10.106, -0.549, 10.515], [-10.36, 6.128, 11.037], [-14.239, -0.836, 11.065], [-7.201, -0.843, 11.055], [-5.051, -2.664, 11.304], [-8.219, 4.322, 11.265], [-12.038, -2.665, 11.284], [-12.254, 3.949, 11.813], [-16.14, -2.997, 11.876], [-9.056, -3.018, 11.856], [-10.108, 1.997, 12.119], [-3.074, 2.041, 12.154], [-17.087, 2.012, 12.139], [-3.582, -1.533, 12.249], [-17.602, -1.512, 12.304], [-10.565, -1.545, 12.256], [-12.174, 1.922, 12.373], [-5.134, 1.954, 12.522], [-8.946, -5.038, 12.408], [-14.251, 1.778, 12.488], [-7.213, 1.781, 12.571], [-11.016, -5.17, 12.487], [-5.054, -0.099, 12.89], [-19.112, -0.085, 12.804], [-12.065, -0.1, 12.811], [-10.27, 6.812, 13.197], [-14.091, -0.168, 13.252], [-7.089, -0.22, 13.212], [-8.8, 3.119, 13.17], [-12.515, -3.85, 13.162], [-15.662, 3.17, 13.216], [-2.098, -0.348, 13.162], [-16.119, -0.391, 13.3], [-9.124, -0.362, 13.199], [-10.196, 4.691, 13.429], [-13.875, -2.275, 13.355], [-6.908, -2.34, 13.42], [-3.832, -2.704, 13.847], [-7.406, 4.339, 13.832], [-11.05, -2.679, 13.856], [-25.874, 2.923, 14.47], [-22.35, 5.462, 15.746], [-29.245, 0.661, 15.502], [-24.114, 0.726, 15.295], [-20.551, 2.752, 15.65], [-16.904, 5.394, 15.787], [-22.72, -2.01, 15.498], [-18.78, 0.683, 15.394], [-15.43, 2.999, 15.578], [-17.232, -1.589, 15.793], [-13.725, 0.686, 15.204], [-20.593, -4.043, 15.408], [-26.658, 0.76, 15.621], [-23.257, 3.064, 15.362], [-19.508, 5.27, 15.557], [-25.256, -1.394, 15.787], [-21.455, 0.376, 15.217], [-18.008, 3.074, 15.445], [-22.915, -4.428, 14.319], [-19.888, -1.587, 15.668], [-16.258, 0.689, 15.606], [-28.076, 2.875, 15.769], [-24.964, 5.211, 15.656], [-20.946, 7.498, 15.138], [-27.724, 1.692, 17.812], [-23.991, 4.117, 17.69], [-20.562, 6.456, 17.631], [-26.113, -0.508, 17.837], [-22.465, 1.74, 17.497], [-18.83, 4.056, 17.686], [-24.388, -2.931, 17.646], [-20.934, -0.576, 17.675], [-17.178, 1.791, 17.681], [-19.1, -2.9, 17.695], [-15.576, -0.567, 17.758], [-11.915, 1.813, 17.096], [-25.092, 1.821, 17.517], [-21.42, 4.053, 17.691], [-28.861, -0.554, 17.764], [-23.513, -0.549, 17.598], [-19.8, 1.674, 17.74], [-16.139, 4.079, 17.756], [-21.735, -2.965, 17.672], [-18.308, -0.488, 17.726], [-14.516, 1.724, 17.605], [-26.591, 3.963, 17.648], [-23.207, 6.587, 17.735], [-30.373, 1.757, 17.654], [-25.814, 2.998, 19.826], [-22.191, 5.324, 19.826], [-29.437, 0.672, 19.826], [-24.172, 0.672, 19.826], [-20.549, 2.998, 19.826], [-16.926, 5.324, 19.826], [-22.53, -1.654, 19.826], [-18.907, 0.672, 19.826], [-15.284, 2.998, 19.826], [-17.265, -1.654, 19.826], [-13.642, 0.672, 19.826], [-20.888, -3.98, 19.826], [-26.804, 0.672, 19.826], [-23.182, 2.998, 19.826], [-19.559, 5.324, 19.826], [-25.162, -1.654, 19.826], [-21.539, 0.672, 19.826], [-17.917, 2.998, 19.826], [-23.52, -3.98, 19.826], [-19.897, -1.654, 19.826], [-16.275, 0.672, 19.826], [-28.446, 2.998, 19.826], [-24.824, 5.324, 19.826], [-21.201, 7.65, 19.826], [-27.625, 1.835, 21.923], [-24.003, 4.161, 21.923], [-20.38, 6.486, 21.923], [-25.983, -0.491, 21.923], [-22.36, 1.835, 21.923], [-18.738, 4.161, 21.923], [-24.341, -2.817, 21.923], [-20.718, -0.491, 21.923], [-17.096, 1.835, 21.923], [-19.076, -2.817, 21.923], [-15.454, -0.491, 21.923], [-11.831, 1.835, 21.923], [-24.993, 1.835, 21.923], [-21.37, 4.161, 21.923], [-28.616, -0.491, 21.923], [-23.351, -0.491, 21.923], [-19.728, 1.835, 21.923], [-16.106, 4.161, 21.923], [-21.709, -2.817, 21.923], [-18.086, -0.491, 21.923], [-14.463, 1.835, 21.923], [-26.635, 4.161, 21.923], [-23.012, 6.487, 21.923], [-30.258, 1.835, 21.923]]}, "notes_on_the_results": {"warnings": ["The first layer has been pulled out of shape. For 1 of its 12 Pd, the nearest atom of the film's other layers is 3.33 Å away, against 2.53 Å as it was laid. Parting the film just behind that layer wasn't calculated.", "In every placing that PET-MAD tried, some atom left its layer, so this interface is not abrupt."]}, "run_times": ["search of a film's placings with PET-MAD (204 atoms): 316 s on 16 vCPUs (AMD EPYC).", "r²SCAN+rVV10 relaxation of a slab, 5 runs (96 to 204 atoms): 69 to 1,657 s each on 16 vCPUs (AMD EPYC, Intel Xeon)."]}